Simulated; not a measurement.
{"kind": "a ferroelectric domain wall in a random alloy", "material": "Hf₀.₉₄₄Ti₀.₀₅₆O₂", "phase": "the polar orthorhombic phase (Pca2₁), with its long axis a, its polar and spacer layers of oxygen stacked along b, and its polar axis c. Its non-polar parent is taken as the cubic fluorite", "condition": "on its own relaxed lattice", "wall": "180° wall on (010), with the tetragonal pattern kept and the polar layers in register", "domains": "B is A under the operation (−a,b,−c) about a cation's site of the cubic fluorite. The tetragonal pattern is the oxygen columns' alternating shift along a.", "route": "As the wall moves, each oxygen stays within its own tetrahedron of cations.", "method": "Plane-wave PAW DFT at 0 K, with no applied field and no zero-point energy, in the DFT code, whose builds are named with the runs below. The main method is r²SCAN+rVV10, on whose forces the structures were relaxed. The periodic cell has 216 sites and two walls, and is 45 Å long. It holds one random arrangement (number 1), with the guests spread evenly over the planes, and its lattice is the single domain's, relaxed in the host's shape. The wall's energy is the mean of four walls, from two cells in which the domains have changed places, so that the alloy's local preference for either domain cancels. One wall was then put at four places, 5.0 Å apart, which climbing elastic bands join. The learned potential PET-MAD proposed starts and steps. It relaxed 6 shaken copies of each single domain, 11 of each place of the wall and several starting paths for each band, and DFT tried the lowest. A copy of a single domain in which a row had reversed wasn't counted, though in a rich alloy one can be lower. The values in r²SCAN, PBEsol, LDA and HSE06 are single points on the main method's structures, stretched as each one's lattice of the pure host is, which tend to agree better than separate relaxations would. At this wall the LDA can favour the form halfway through a step, where it usually has no point. So its barriers, which count from a band's ends, can lie far under its highest climbs, as they did by 21 to 69% in three alloys that are rich in Zr. In a rich alloy the pure host's stretch leaves the other methods under stress. The DFT code's energies are on a shifted 2×2×1 k-mesh, at a cutoff of 540 eV (510 in HSE06). Its search for lower electronic states was on for each of those points, which were closed shells, without spin. No mean is given in the LDA.", "numerical_checks": "One arrangement in a small cell is only a sample. Along one series of AlScN the wall's energy strayed from a smooth trend by up to about 20%. Barriers hold only for the cell that is named, since in AlN eight lone defects' effects on one changed by 100% of their mean size, on average, in a cell of twice the area.", "series": ["The 180° wall on (010), with the tetragonal pattern kept and the polar layers in register, moving so that each oxygen stays within its own tetrahedron of cations, in HfO₂ alloyed with Ti, in arrangement 1, changing the share of its Hf that is replaced", "The 180° wall on (010), with the tetragonal pattern kept and the polar layers in register, moving so that each oxygen stays within its own tetrahedron of cations, in HfO₂ with about 6% of its Hf replaced, in arrangement 1, changing the guests"], "lab_check": "No measured wall energy, barrier or binding energy was found for HfO₂ or ZrO₂, so these values are unchecked. Of the first twelve 180° walls calculated in Hf₀.₅Zr₀.₅O₂, the main method's lowest is the one that is locally Pbca, which is the one that has been imaged (PMC8814215). That is a weak test, since earlier calculations agree. A preprint's line scans find more La at two of HfO₂'s walls than in the domains (arXiv:2603.15041), and our mark, set beforehand, was that La paired with a vacancy binds by over 0.05 eV at more than half of the walls. It does so at four of the six that were calculated, one of them by only 0.07 eV, and the other two give no binding, since the vacancy hops. That too is weak, as it tests only a sign, and our rule for telling a hop was settled after those runs.", "wall_energy_mJ_per_m2": {"r²SCAN+rVV10": 378, "r²SCAN": 345, "PBEsol": 354, "LDA": 400, "HSE06": 327}, "mean_barrier_of_the_three_steps_in_both_directions_mJ_per_m2": {"r²SCAN+rVV10": 78, "r²SCAN": 80, "PBEsol": 73, "HSE06": 72}, "agreement": "The methods agree on the sign of the wall's energy, and span 18% of the largest value. The methods agree on the sign of the mean barrier to one step of the wall, and span 10% of the largest value.", "frame": "The wall lies in the xy plane, with the domain A above it and B below, and a step moves it upwards, so that B grows. From the non-polar parent, A's cations are shifted against its anions towards +x, and B's towards −x, and at a 90° wall both towards +z as well. A row is a line of atoms along x.", "steps": [{"band": 1, "cations_beside_the_oxygens_that_move": {"Hf": 8}, "barrier_upwards_and_downwards_eV": {"r²SCAN+rVV10": [0.283, 0.175], "r²SCAN": [0.314, 0.163], "PBEsol": [0.269, 0.163], "LDA": [0.215, 0.17], "HSE06": [0.301, 0.109]}}, {"band": 2, "cations_beside_the_oxygens_that_move": {"Hf": 7, "Ti": 1}, "barrier_upwards_and_downwards_eV": {"r²SCAN+rVV10": [0.251, 0.347], "r²SCAN": [0.242, 0.381], "PBEsol": [0.227, 0.322], "LDA": [0.224, 0.258], "HSE06": [0.207, 0.384]}}, {"band": 3, "cations_beside_the_oxygens_that_move": {"Hf": 8}, "barrier_upwards_and_downwards_eV": {"r²SCAN+rVV10": [0.287, 0.185], "r²SCAN": [0.316, 0.171], "PBEsol": [0.274, 0.174], "LDA": [0.221, 0.184], "HSE06": [0.303, 0.117]}}], "in_r²SCAN+rVV10": {"lattice_Å": {"a": 5.222, "b": 5.001, "c": 5.031}, "shift_between_the_domains_as_a_share_of_the_pure_host's": 0.993, "wall's_area_in_the_cell_Å2": 52.5, "pure_host's_wall_energy_mJ_per_m2": 420, "bonds_and_charges": {"about": "An ion's neighbours are the counter-ions within 1.27 times the mean of its three shortest bonds.", "in_a_single_domain": {"O": {"least_and_most_Bader_charge": [-1.38, -1.26]}, "Hf": {"ions_by_number_of_neighbours": {"7": 68}, "shortest_mean_longest_bond_Å": [2.014, 2.142, 2.289], "least_and_most_Bader_charge": [2.73, 2.74]}, "Ti": {"ions_by_number_of_neighbours": {"7": 4}, "shortest_mean_longest_bond_Å": [1.87, 2.077, 2.293], "least_and_most_Bader_charge": [2.36, 2.36]}}, "within_2.9_Å_of_the_walls": {"O": {"least_and_most_Bader_charge": [-1.39, -1.23]}, "Hf": {"ions_by_number_of_neighbours": {"7": 16}, "shortest_mean_longest_bond_Å": [2.008, 2.16, 2.424], "least_and_most_Bader_charge": [2.73, 2.74]}}}}, "gap_on_the_k-mesh,_which_misses_Γ,_in_a_single_domain_and_with_the_walls_eV": {"r²SCAN+rVV10": [3.5, 3.33], "HSE06": [4.75, 4.59]}, "structure_in_r²SCAN+rVV10": {"about": "The atoms within 2.9 Å of the plane where the domains were joined, in Å.", "cell": [[5.031, 5.222, 0.0], [-5.031, 5.222, 0.0], [-0.008, -0.032, 45.178]], "atoms": ["O 1.660 1.853 -2.816", "O -0.861 5.996 -2.798", "O 1.763 4.500 -2.218", "O 4.266 3.338 -2.202", "O 1.664 7.064 -2.790", "O -0.842 0.766 -2.835", "O -3.316 4.488 -2.245", "O -0.772 3.351 -2.237", "Hf 0.003 -0.094 -1.200", "Hf 2.543 2.690 -1.219", "Hf 0.040 5.127 -1.218", "Hf -2.480 2.712 -1.206", "O 1.204 1.137 0.005", "O -1.318 6.692 0.040", "O 1.221 3.666 0.011", "O 3.725 4.147 0.075", "O 1.203 6.378 0.019", "O -1.304 1.461 -0.015", "O -3.819 3.677 0.006", "O -1.296 4.158 0.003", "Hf -0.102 2.683 1.232", "Hf -2.622 5.148 1.221", "Hf -0.107 7.915 1.226", "Hf 2.372 5.156 1.231", "O 0.864 1.871 2.831", "O -1.752 6.007 2.835", "O 0.658 4.504 2.208", "O 3.178 3.304 2.375", "O 0.832 7.049 2.787", "O -1.671 0.782 2.776", "O -4.341 4.485 2.235", "O -1.811 3.356 2.241"]}, "run_times": ["r²SCAN+rVV10 relaxation of the unit cell, with starts or steps proposed by the learned potential PET-MAD, and its Berry phases (12 atoms): 73 s on 8 vCPUs (AMD EPYC).", "r²SCAN+rVV10 relaxations and elastic bands of a clean wall in the DFT code, with starts or steps proposed by the learned potential PET-MAD (108 atoms): 2,751 s on 8 vCPUs (AMD EPYC).", "r²SCAN+rVV10 single points, with a search for lower electronic states (108 atoms): 905 s on 8 vCPUs (AMD EPYC).", "r²SCAN+rVV10 relaxations of the alloy's two single domains, in the DFT code, with starts or steps proposed by the learned potential PET-MAD (216 atoms): 1,319 s on 16 vCPUs (Intel Xeon).", "r²SCAN+rVV10 relaxations of the alloy with the wall at one place, in the DFT code, with starts or steps proposed by the learned potential PET-MAD, 5 runs (216 atoms): 357 to 575 s each on 16 vCPUs (AMD EPYC, Intel Xeon).", "r²SCAN+rVV10 elastic bands of one step of the wall, in the DFT code, with starts or steps proposed by the learned potential PET-MAD, 3 runs (216 atoms): 2,245 to 5,448 s each on 16 vCPUs (AMD EPYC, Intel Xeon).", "r²SCAN+rVV10 single points, with a search for lower electronic states (216 atoms): 4,138 s on 16 vCPUs (Intel Xeon).", "r²SCAN relaxation of the unit cell, with starts or steps proposed by the learned potential PET-MAD, and its Berry phases (12 atoms): 61 s on 8 vCPUs (AMD EPYC).", "r²SCAN single points, with a search for lower electronic states (216 atoms): 4,723 s on 16 vCPUs (Intel Xeon).", "PBEsol relaxation of the unit cell, with starts or steps proposed by the learned potential PET-MAD, and its Berry phases (12 atoms): 63 s on 8 vCPUs (AMD EPYC).", "PBEsol single points, with a search for lower electronic states (216 atoms): 1,839 s on 16 vCPUs (Intel Xeon).", "LDA relaxation of the unit cell, with starts or steps proposed by the learned potential PET-MAD, and its Berry phases (12 atoms): 55 s on 8 vCPUs (AMD EPYC).", "LDA single points, with a search for lower electronic states (216 atoms): 1,292 s on 16 vCPUs (Intel Xeon).", "HSE06 relaxation of the unit cell, with starts or steps proposed by the learned potential PET-MAD (12 atoms): 63 s on 8 vCPUs (AMD EPYC).", "HSE06 single points, with a search for lower electronic states (216 atoms): 8,850 s on 32 vCPUs (AMD EPYC)."]}